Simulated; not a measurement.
{"title": "On chlorinated monoclinic HfO₂(-111), with 9.2 Cl per nm², one Hf atom takes 1 acac in exchange for the surface's halide", "sort": "ligand exchange", "process": "A model of a step in thermal atomic layer etching. Materials and reagents are varied systematically, so this pair needn't be a known or workable etch.", "surface": "chlorinated monoclinic HfO₂(-111), with 9.2 Cl per nm². The reacting atom is one of the top Hf atoms, chosen for its bonds to Cl. As prepared it has 4 O and 3 Cl as neighbours, of which no Cl is terminal. But the starting surface here is a rebuilt form that a search found, 0.76 eV below the prepared one in r²SCAN+rVV10, in which the Hf atom has already come out onto the surface, 3.2 Å from its site, and has 5 Cl and 1 O as neighbours. Some O and Cl have also changed sites.", "notation": "Each energy is that of its equation's right side less the left, so it's negative where energy is released. What isn't in square brackets is a gas. acac is acetylacetonate.", "series": [{"series": "On chlorides, heavier halides and chlorinated surfaces, a metal atom takes 1 acac in exchange for the surface's halide", "what_changes": "the surface", "here": "chlorinated monoclinic HfO₂(-111), with 9.2 Cl per nm²"}, {"series": "On surfaces of HfO₂ that end in a halide, a metal atom takes 1 acac in exchange for the surface's halide", "what_changes": "the face or the site", "here": "chlorinated monoclinic HfO₂(-111), with 9.2 Cl per nm²"}, {"series": "On chlorinated monoclinic HfO₂(-111), with 9.2 Cl per nm², one Hf atom takes 1 of an anionic ligand in exchange for the surface's halide", "what_changes": "the ligand", "here": "acac"}, {"series": "On chlorinated monoclinic HfO₂(-111), with 9.2 Cl per nm², one Hf atom takes one acac after another", "what_changes": "their number", "here": 1}], "method": {"slab": "The slab was cut from the bulk crystal, with 3 trilayers, of which the lowest is held. Some of the top layer's O were each exchanged for two Cl, at places that were sought with the learned potential PET-MAD and ranked in r²SCAN+rVV10. Its back has the same ending, which is held too. For this record DFT relaxed all but the 42 held atoms of the slab's 120 (Hf₃₆O₆₀Cl₂₄), in a periodic cell of 11.87 by 12.09 Å at 114° (1.31 nm²) that is 30 Å high.", "dft": "Plane-wave PAW DFT in our DFT code, with a cutoff of 570 eV (around which the plane waves fade out), the Γ point alone, Gaussian smearing of 0.02 eV and a dipole correction. Each gas is one molecule in a box, at the same cutoff. Structures were converged on r²SCAN+rVV10's own forces, to 0.03 eV/Å unless a doubt says otherwise, by our optimiser, in which a learned potential only chooses the next point. Each energy is then a single point with a search for lower electronic states, magnetic ones included. The values in HSE06-D3(BJ), rev-vdW-DF2, RPBE and ωB97M-V are such single points on r²SCAN+rVV10's structures, and not those methods' own minima or saddles. RPBE has no dispersion term, so can put a state that dispersion binds, as it does a large adsorbed molecule, far too high.", "search": "Each changed surface was searched with the potential PET-MAD-S 1.6, learned from r²SCAN without spin, with D3(BJ) added, in 288 to 528 relaxations from random starts, short hot dynamics, ligands placed anew and hops of anions. Only forms in which every ligand is whole and bonded to the reacting atom, and no other metal atom has moved by over 1.6 Å, were counted. Those counts include a deeper search, from new starts and with more moves of anions, for the starting surface, the surface with 1 acac on its Hf atom and 1 Cl fewer and the surface without its Hf atom and 4 Cl. The prepared surface stays the start unless DFT puts another form over 0.1 eV lower. The vacancy was also searched without the limit on moves, which gained 0.1 eV at most. More starts were then made from these states' forms and their relatives' (with other ligands, or more or fewer, on this slab or a like one), and most were first relaxed and ranked with a second learned potential. Such a start led DFT to the given form of [the starting surface] and [the surface with 1 acac on its Hf atom and 1 Cl fewer]. This record's counts and times leave out that ranking, and the starts that weren't kept. Molecules' shapes and spins were searched with the learned potential OrbMol-v2. DFT relaxed the lowest one or few of each, and its own lowest is given. A lower form may exist."}, "known_errors": ["This sort missed our check against the temperatures at which chlorosilanes and TiCl₄ begin to etch fluoride powders, which tests only an order. Over 17 cases, the energy of an atom's whole removal from one flat face in r²SCAN+rVV10 put 28 of 38 like pairs (74%) in the measured order, where the mark was 75% and chance gives 50%. Those cases rest on seven slabs, and no other ligand or sort of surface was tested.", "A search with twice the effort and another seed led DFT to a form of one of the changed surfaces over 0.1 eV lower in 11 of 46 repeated cases (by up to 1.33 eV). Those repeats were made without any deeper search. On halides, slabs with 1.5 to 2.1 times the atoms changed 12 cases' energies by 0.076 eV on average (2.1% of their mean size), and by at most 0.22. VASP, on the same structures and where it found the same total moments, changed 26 cases' energies by 0.035 eV on average (1.3% of their mean size), and by at most 0.18. A finer k-mesh changed 24 cases' energies by 0.007 eV on average (0.2% of their mean size), and by at most 0.08.", "With two or more ligands on the atom, one search alone can miss a far lower form. ", "Molecules and crystals passed our check of the changes between like cases, against measured or tabulated enthalpies, which include the vibrations that these energies lack. r²SCAN+rVV10's mean errors, with their shares of the enthalpies' mean size, were 0.17 eV (5%) for 19 sublimations of halides, 0.10 eV (9%) for 13 gaseous dimers and adducts, 0.31 eV (33%) for 9 gas reactions that each exchange two to four F for Cl (half of it from InF₃ alone) and 0.33 eV (35%) for 4 reactions that form gaseous acetylacetonates. In the first two groups its values mostly lie above the enthalpies. On r²SCAN+rVV10's structures the four shares were 4, 8, 50 and 52% in HSE06-D3(BJ); 11, 10, 39 and 46% in rev-vdW-DF2; 43, 42, 41 and 53% in RPBE; 4, 5, 35 and 24% in ωB97M-V.", "Energies are electronic ones, extrapolated to no smearing, with no zero-point, thermal or entropy terms and no spin–orbit coupling. They hold for this slab and coverage, and the slab's size wasn't varied for this case.", "These are differences between minima. No barrier was calculated, nor any decomposition of the ligands, and each gas is the one written molecule, though some would condense or form larger ones."], "doubts": ["Its Cl are crowded, as close as about 3 Å, so taking one off also releases strain."], "values": [{"quantity": "energy to take up the last ligand from its acid", "definition": "[the starting surface] + Hacac → [the surface with 1 acac on its Hf atom and 1 Cl fewer] + HCl", "eV": {"r²SCAN+rVV10": -0.49, "HSE06-D3(BJ)": -0.41, "rev-vdW-DF2": -0.38, "ωB97M-V": -0.64}}, {"quantity": "energy for the atom to leave with its ligands", "definition": "[the surface with 1 acac on its Hf atom and 1 Cl fewer] → [the surface without its Hf atom and 4 Cl] + HfCl₃(acac)", "eV": {"r²SCAN+rVV10": 2.32, "HSE06-D3(BJ)": 2.54, "rev-vdW-DF2": 1.88, "ωB97M-V": 2.61}}, {"quantity": "energy for the atom to leave as its plain halide", "definition": "[the starting surface] → [the surface without its Hf atom and 4 Cl] + HfCl₄", "eV": {"r²SCAN+rVV10": 2.27, "HSE06-D3(BJ)": 2.53, "rev-vdW-DF2": 1.85, "RPBE": 0.02, "ωB97M-V": 2.51}, "agreement": "The 4 methods with dispersion agree on the sign, and span 0.68 eV, or 30% of r²SCAN+rVV10's value."}, {"quantity": "energy of the whole removal from this site", "definition": "[the starting surface] + Hacac → [the surface without its Hf atom and 4 Cl] + HfCl₃(acac) + HCl", "eV": {"r²SCAN+rVV10": 1.83, "HSE06-D3(BJ)": 2.13, "rev-vdW-DF2": 1.5, "RPBE": -0.08, "ωB97M-V": 1.97}, "agreement": "The 4 methods with dispersion agree on the sign, and span 0.63 eV, or 34% of r²SCAN+rVV10's value. RPBE, without dispersion, has the opposite sign to r²SCAN+rVV10."}], "notes": ["Around the vacancy, 1 of the surface's own O has changed site. That state's energy includes this, on which the methods can differ much."], "states": {"about": "All of these are r²SCAN+rVV10's, unless a key names another method. An atom's number is its place in the cell, and a bonded neighbour is any atom within about 1.3 times the sum of the covalent radii. A slab's gap and edges are those of the whole thin slab at its k-points, surface states and underside included, so they aren't the material's own. Where a molecule has no bound empty level, its LUMO is a state of its box. The dipole is the whole cell's, and is positive where its positive end is on top. Numbers differ from state to state. Positions are those of the reacting atom, its ligands and their bonded neighbours, or of the atoms around a vacancy, with the vacuum along +z.", "each": [{"state": "the starting surface", "formula": "Hf₃₆O₆₀Cl₂₄", "other_starts_relaxed_by_dft_lie_higher_by_eV": [0.72, 0.72, 0.75, 0.76], "bonded_neighbours_Å": {"Hf107": "O104 2.06, Cl109 2.29, Cl110 2.34, Cl120 2.50, Cl114 2.52, Cl116 2.86"}, "bonds_that_tie_it_to_the_surface_Å": {"Hf107": [2.06, 2.5, 2.52, 2.86]}, "bader_charges_e": {"Hf107": 2.5}, "gap_eV": {"r²SCAN+rVV10": 3.55, "HSE06-D3(BJ)": 4.51}, "band_edges_from_the_vacuum_eV": {"r²SCAN+rVV10": {"highest_filled": -7.9, "lowest_empty": -4.36}, "HSE06-D3(BJ)": {"highest_filled": -8.5, "lowest_empty": -4.0}}, "dipole_e_Å": -0.1, "positions_Å": "O104 6.71 9.08 15.71; Hf107 6.29 8.54 17.65; Cl109 7.94 8.76 19.23; Cl110 4.61 7.65 19.00; Cl114 7.03 6.25 16.92; Cl116 3.93 8.69 16.04; Cl120 5.54 10.93 17.63"}, {"state": "the surface with 1 acac on its Hf atom and 1 Cl fewer", "formula": "Hf₃₆C₅H₇O₆₂Cl₂₃", "other_starts_relaxed_by_dft_lie_higher_by_eV": [0.16, 0.36, 0.39, 1.46, 1.53, 1.54, 1.7], "bonded_neighbours_Å": {"Hf107": "O120 2.03, O104 2.06, O126 2.08, Cl109 2.34, Cl119 2.59, Cl113 2.88, Cl114 2.96"}, "bonds_that_tie_it_to_the_surface_Å": {"Hf107": [2.06, 2.59, 2.88, 2.96]}, "ligands'_bonds_to_metal_atoms_Å": ["acac: O120–Hf107 2.03, O126–Hf107 2.08"], "rise_from_its_starting_place_Å": 0.23, "bader_charges_e": {"Hf107": 2.63, "O120": -1.24, "O126": -1.24, "sum over the ligands": -0.59}, "gap_eV": {"r²SCAN+rVV10": 3.38, "HSE06-D3(BJ)": 4.22}, "band_edges_from_the_vacuum_eV": {"r²SCAN+rVV10": {"highest_filled": -6.44, "lowest_empty": -3.06}, "HSE06-D3(BJ)": {"highest_filled": -6.94, "lowest_empty": -2.72}}, "dipole_e_Å": 0.94, "positions_Å": "O104 6.78 9.16 15.82; Hf107 6.80 8.97 17.88; Cl109 5.08 8.00 19.13; Cl113 7.00 6.30 16.82; Cl114 9.12 10.58 16.97; Cl119 5.37 11.09 17.51; O120 8.27 7.96 18.85; C121 8.92 8.06 19.96; C122 9.55 6.82 20.46; C123 8.99 9.27 20.65; C124 8.21 10.36 20.30; C125 8.31 11.66 21.03; O126 7.34 10.33 19.36; H127 10.15 6.37 19.67; H128 10.16 7.00 21.35; H129 8.75 6.11 20.70; H130 9.64 9.34 21.52; H131 8.58 12.44 20.30; H132 7.32 11.93 21.42; H133 9.04 11.63 21.83"}, {"state": "Hacac", "formula": "C₅H₈O₂", "bonded_neighbours_Å": {"H1": "O8 1.03"}, "bader_charges_e": {"H1": 0.65, "O8": -1.2}}, {"state": "HCl", "formula": "HCl", "bonded_neighbours_Å": {"H1": "Cl2 1.28"}, "bader_charges_e": {"H1": 0.29, "Cl2": -0.29}}, {"state": "the surface without its Hf atom and 4 Cl", "formula": "Hf₃₅O₆₀Cl₂₀", "other_starts_relaxed_by_dft_lie_higher_by_eV": [0.0, 0.34, 0.34, 0.5], "bonded_neighbours_Å": {"Cl115": "Hf94 2.48, Hf101 2.60", "O104": "Hf88 1.93, Hf101 1.98", "Hf101": "O104 1.98, O98 1.98, O77 2.00, O93 2.15, O87 2.29, Cl115 2.60", "Hf94": "O99 2.06, O85 2.11, O82 2.12, O93 2.16, O73 2.22, Cl115 2.48, Cl111 2.68", "Cl108": "Hf59 2.53, Hf89 2.55", "Cl109": "Hf95 2.54, Hf100 2.62", "Hf89": "O105 2.04, O80 2.05, O85 2.20, O83 2.25, O71 2.34, Cl114 2.38, Cl108 2.55", "Hf88": "O104 1.93, O84 2.08, O92 2.14, O79 2.20, O72 2.24, O87 2.26, Cl113 2.69"}, "gap_eV": {"r²SCAN+rVV10": 3.48, "HSE06-D3(BJ)": 4.45}, "dipole_e_Å": 0.34, "positions_Å": "Hf88 2.24 9.04 14.48; Hf89 7.80 5.41 14.71; Hf94 8.46 9.37 14.71; Hf101 5.12 10.62 14.81; O104 3.85 9.27 15.52; Cl108 5.81 6.82 13.96; Cl109 3.71 5.14 16.27; Cl115 6.57 9.03 16.29"}, {"state": "HfCl₃(acac)", "formula": "HfC₅H₇O₂Cl₃", "other_starts_relaxed_by_dft_lie_higher_by_eV": [0.0], "bonded_neighbours_Å": {"Hf1": "O11 2.05, O5 2.11, Cl3 2.33, Cl4 2.33, Cl2 2.36"}, "bader_charges_e": {"Hf1": 2.54, "Cl2": -0.66, "Cl3": -0.63, "Cl4": -0.63, "O5": -1.25, "O11": -1.25}, "homo_lumo_gap_eV": {"r²SCAN+rVV10": 3.74, "HSE06-D3(BJ)": 4.56}, "positions_Å": "Hf1 9.83 10.97 10.38; Cl2 11.21 10.74 12.27; Cl3 7.87 11.67 11.43; Cl4 11.03 12.63 9.26; O5 8.72 10.66 8.61; C6 8.47 9.69 7.83; C7 7.59 9.98 6.66; C8 8.99 8.40 8.04; C9 9.81 8.11 9.12; C10 10.36 6.74 9.34; O11 10.16 8.98 10.01; H12 7.42 9.11 6.04; H13 8.04 10.78 6.07; H14 6.63 10.37 7.03; H15 8.74 7.62 7.34; H16 10.05 6.04 8.57; H17 10.04 6.38 10.32; H18 11.45 6.80 9.36"}, {"state": "HfCl₄", "formula": "HfCl₄", "bonded_neighbours_Å": {"Hf1": "Cl5 2.30, Cl4 2.30, Cl2 2.30, Cl3 2.30"}, "bader_charges_e": {"Hf1": 2.39, "Cl5": -0.6}}]}, "run_times": ["r²SCAN+rVV10 relaxation in our DFT code, with the learned potential PET-MAD choosing the steps, 25 runs (115 to 133 atoms): 49 to 152 s each on 16 vCPUs (AMD EPYC, AMD EPYC 9755).", "r²SCAN+rVV10 single point in our DFT code, with a search for lower electronic states, 25 runs (115 to 133 atoms): 109 to 333 s each on 16 vCPUs (AMD EPYC, AMD EPYC 9755).", "search for low forms with the learned potential PET-MAD and D3(BJ), 3 runs (115 to 133 atoms): 2,113 to 2,936 s each on 16 vCPUs (AMD EPYC, Intel Xeon).", "search for low forms with the learned potential PET-MAD and D3(BJ), 4 runs (115 to 133 atoms): 1,703 to 2,134 s each on 32 vCPUs (AMD EPYC, Intel Xeon).", "rev-vdW-DF2 single point in our DFT code, with a search for lower electronic states, 4 runs (115 to 133 atoms): 59 to 175 s each on 16 vCPUs (AMD EPYC, AMD EPYC 9755).", "RPBE single point in our DFT code, with a search for lower electronic states, 4 runs (115 to 133 atoms): 42 to 152 s each on 16 vCPUs (AMD EPYC, AMD EPYC 9755).", "HSE06-D3(BJ) single point in our DFT code, with a search for lower electronic states, 2 runs (120 to 133 atoms): 22 to 27 s each on one H100.", "ωB97M-V single point in our DFT code, with a search for lower electronic states, 2 runs (120 to 133 atoms): 76 to 77 s each on one H100.", "search for a molecule's low forms with the learned potential OrbMol-v2, 4 runs (2 to 18 atoms): 9 to 105 s each on 8 vCPUs (AMD EPYC, Intel Xeon).", "r²SCAN+rVV10 relaxation of a molecule in our DFT code, with the learned potential OrbMol-v2 choosing the steps, 5 runs (2 to 18 atoms): 13 to 64 s each on 16 vCPUs (AMD EPYC).", "r²SCAN+rVV10 single point of a molecule in our DFT code, with a search for lower electronic states, 3 runs (2 to 15 atoms): 37 to 48 s each on 8 vCPUs (AMD EPYC).", "rev-vdW-DF2 single point of a molecule in our DFT code, with a search for lower electronic states, 3 runs (2 to 15 atoms): 21 to 30 s each on 8 vCPUs (AMD EPYC).", "RPBE single point of a molecule in our DFT code, with a search for lower electronic states, 3 runs (2 to 15 atoms): 9 to 18 s each on 8 vCPUs (AMD EPYC).", "HSE06-D3(BJ) single point of a molecule in our DFT code, with a search for lower electronic states, 2 runs (15 to 18 atoms): 11 to 13 s each on one H200.", "ωB97M-V single point of a molecule in our DFT code, with a search for lower electronic states, 2 runs (5 to 15 atoms): 16 to 21 s each on one H200.", "HSE06-D3(BJ) single point of a molecule in our DFT code, with a search for lower electronic states (2 atoms): 17 s on 8 vCPUs (AMD EPYC).", "ωB97M-V single point of a molecule in our DFT code, with a search for lower electronic states (2 atoms): 60 s on 8 vCPUs (AMD EPYC).", "HSE06-D3(BJ) single point in our DFT code, with a search for lower electronic states (115 atoms): 23 s on one H200.", "ωB97M-V single point in our DFT code, with a search for lower electronic states (115 atoms): 60 s on one H200.", "r²SCAN+rVV10 single point of a molecule in our DFT code, with a search for lower electronic states, 2 runs (18 atoms): 51 to 55 s each on 16 vCPUs (AMD EPYC).", "rev-vdW-DF2 single point of a molecule in our DFT code, with a search for lower electronic states (18 atoms): 31 s on 16 vCPUs (AMD EPYC).", "RPBE single point of a molecule in our DFT code, with a search for lower electronic states (18 atoms): 20 s on 16 vCPUs (AMD EPYC).", "ωB97M-V single point of a molecule in our DFT code, with a search for lower electronic states (18 atoms): 25 s on one H100.", "HSE06-D3(BJ) single point of a molecule in our DFT code, with a search for lower electronic states (5 atoms): 12 s on one H100.", "HSE06-D3(BJ) single point in our DFT code, with a search for lower electronic states (115 atoms): 547 s on 16 vCPUs (AMD EPYC).", "ωB97M-V single point in our DFT code, with a search for lower electronic states (115 atoms): 2,744 s on 16 vCPUs (AMD EPYC)."]}